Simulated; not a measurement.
{"material": "amorphous SiO₂/largely crystalline HfO₂ with an oxide layer of 75% Po and 25% Ra", "family": "dipole layers between amorphous silica and largely crystalline hafnia", "design": {"dopant": "Ra", "codopant": "Po", "share": 75}, "added_cations_1e14_per_cm2": {"Po": 5.44, "Ra": 1.81}, "method": "Learned potentials made this structure. NEP89 quenched the two films, and PET-MAD relaxed them, and then, with every mass set to 25 u, melted the middle of the stack at 5000 K, held it at 3200 K for 4.5 ps, cooled it to 1400 K in 9 ps and then to 100 K, and relaxed it. r²SCAN at 500 eV (PAW, Γ point, dipole correction) then relaxed it for up to 12 steps, towards 0.12 eV/Å. Atoms tagged 0 stayed where the potentials put them, and those tagged 2 moved as one body. The undoped stacks' and crystalline oxides' values were calculated beforehand in the DFT code, with the same PAW files. A threshold shift is the vacuum step of a blank, which is the same stack with a layer of HfO₂, less this stack's.", "check_against_measurements": "This method missed its check: for six elements, differences between mean shifts were 0.32 V off, where 0.25 was allowed and predicting no change gives 0.44. That supports a large change's direction, and not its size. The other quantities are unchecked. No measured shift was compared for Po. No measured shift was compared for Ra.", "limits": "There is no silicon channel, gate metal or fixed charge, and the layer was put at the interface by hand. The potentials have no explicit long-range electrostatics. PET-MAD's energies favour large dipoles more than r²SCAN's do, so it probably exaggerates differences between layers. The slab's free faces can set its gap. The melt's height is fixed by an assumed volume for each oxide, which the added thickness mostly repeats.", "note": "This is one small glass. Its step scatters from glass to glass by 0.6 to 1.2 V, depending on the layer, so only the mean of many is a prediction. A state's shares are as the DFT code divides it among the atoms, and another division would give other shares.", "zero_of_the_shifts": "The blank only adds HfO₂ to HfO₂, which should shift nothing, yet its vacuum step lies 0.26 ± 0.05 V from that of the stack with no layer, for an unknown cause. So the zero of these shifts is unsure by about that much, and those from the blank were mostly more negative than the measured ones.", "threshold_shift_of_all_cells_V": {"mean": -1.266, "standard_error": 0.074, "cells": 126, "mean_from_the_stack_with_no_layer": -0.997}, "r2SCAN": {"vacuum_step_hafnia_less_silica_eV": -0.553, "slab_gap_eV": 2.612, "highest_filled_state_shares": {"O": 0.95, "Si": 0.0, "Hf": 0.05, "Po": 0.0, "Ra": 0.0}, "lowest_empty_state_shares": {"O": 0.47, "Si": 0.03, "Hf": 0.01, "Po": 0.49, "Ra": 0.0}, "threshold_shift_V": -1.055, "largest_force_left_eV_per_angstrom": 0.14, "dopants": {"Po": {"effective_coordination_number": 3.56, "oxygen_bond_angstrom": 2.072, "share_of_its_oxygens_on_Si": 0.65, "share_of_its_oxygens_on_Hf": 0.2}, "Ra": {"effective_coordination_number": 6.53, "oxygen_bond_angstrom": 2.887, "share_of_its_oxygens_on_Si": 0.53, "share_of_its_oxygens_on_Hf": 0.53}}, "Si_O_Si_bridges": 38, "oxygens_on_one_Si": 20, "O_O_bonds": 0}, "structure_from_the_learned_potentials": {"cell_angstrom": [10.5, 10.5, 30.0], "elements": "O O O Si O Si O Si O O O Si Si O Si O Si O O Si O O O Si Si O O O Si Si O Si O Si O Si O Si O Si O O Si O Si O O O O Si O O O O O O O O O O Si O Si O Si O O O O O Si O Hf Hf O Hf O O O O O O Hf O Hf Hf O Hf O Hf O O O O O Hf Hf Hf O O Hf O Hf O O O O Hf Hf O O O Hf O O O Hf O O Hf O O O Hf O O O O O O Hf O Hf O O O Hf O O Hf O O Hf O Po O Ra O Ra O Po O Po O O Po O O O Po O O O O Po O", "tags": "1110100110100011111010010000001110010101011001001011010100111100100011102221121221221211112211121112121211212121221211222122212121112122121212211111111111111111111111", "positions_angstrom": [[2.498, 5.847, 10.064], [3.745, 10.004, 12.206], [4.531, 0.479, 10.009], [3.048, 6.274, 8.636], [5.938, 6.155, 10.184], [3.704, 4.766, 6.171], [3.866, 1.414, 7.681], [4.592, 0.711, 11.583], [1.514, 9.689, 13.178], [5.513, 8.206, 5.556], [3.66, 5.675, 16.421], [8.765, 9.824, 6.489], [5.03, 0.634, 8.498], [2.208, 0.648, 5.732], [2.387, 9.153, 11.9], [6.029, 0.721, 12.36], [5.687, 7.454, 9.162], [5.75, 5.586, 14.922], [8.377, 1.555, 10.059], [8.962, 6.721, 6.68], [2.809, 7.577, 12.03], [8.94, 5.704, 7.96], [10.147, 10.12, 5.644], [2.302, 6.038, 11.646], [7.987, 1.631, 8.475], [7.657, 6.452, 5.709], [0.04, 3.918, 9.117], [5.44, 9.821, 7.607], [5.764, 9.775, 6.0], [8.961, 4.293, 8.756], [0.894, 5.686, 12.207], [5.257, 5.782, 16.485], [0.686, 1.264, 9.457], [3.611, 1.467, 6.081], [2.461, 5.691, 5.568], [2.103, 5.434, 16.73], [8.666, 0.412, 7.679], [8.865, 1.877, 11.581], [1.766, 6.825, 7.815], [0.743, 10.129, 9.322], [6.324, 6.992, 7.754], [8.032, 4.45, 10.088], [2.886, 3.327, 12.047], [6.371, 1.542, 8.548], [6.106, 6.777, 6.148], [8.058, 3.375, 15.812], [8.414, 3.063, 7.826], [5.112, 5.533, 5.745], [1.816, 9.548, 10.433], [1.471, 6.856, 6.206], [6.36, 8.695, 9.905], [9.863, 9.338, 9.679], [4.819, 0.511, 5.404], [1.947, 2.895, 13.302], [8.879, 8.308, 7.085], [3.41, 4.87, 12.236], [3.632, 4.993, 7.791], [3.628, 3.132, 5.758], [1.161, 6.636, 16.271], [10.216, 2.75, 11.447], [8.703, 1.886, 15.601], [8.492, 6.912, 10.77], [1.202, 9.896, 6.151], [1.726, 8.403, 5.671], [7.378, 5.745, 10.807], [1.096, 9.805, 7.755], [4.09, 7.516, 8.834], [7.354, 10.024, 5.672], [4.138, 2.258, 11.997], [2.131, 3.122, 10.639], [0.646, 2.763, 10.109], [10.402, 6.494, 5.938], [4.087, 9.378, 24.162], [9.344, 9.373, 24.174], [5.234, 0.625, 24.596], [2.349, 9.37, 20.216], [1.844, 4.154, 20.749], [0.307, 2.373, 22.777], [10.098, 2.0, 14.799], [5.559, 5.877, 22.777], [5.23, 4.128, 24.591], [4.038, 8.09, 20.209], [4.083, 5.875, 24.161], [8.09, 2.373, 22.591], [0.703, 8.398, 17.327], [1.425, 0.625, 23.059], [9.487, 3.918, 20.662], [0.426, 3.996, 19.206], [1.425, 2.168, 18.812], [5.7, 7.518, 19.333], [0.31, 9.375, 22.779], [8.085, 5.877, 22.59], [9.768, 3.034, 17.852], [1.529, 7.603, 21.019], [5.929, 4.527, 17.268], [1.42, 7.624, 23.055], [8.226, 4.477, 17.547], [2.76, 2.06, 20.36], [4.172, 1.988, 15.211], [2.794, 0.63, 24.534], [10.446, 0.88, 18.035], [10.487, 7.62, 24.589], [2.659, 6.318, 20.027], [5.229, 7.626, 24.592], [6.826, 3.992, 21.015], [3.597, 0.344, 19.563], [8.048, 0.626, 24.552], [5.725, 4.192, 19.376], [4.084, 2.375, 24.164], [1.536, 0.604, 21.041], [2.832, 5.872, 22.572], [6.898, 7.595, 20.949], [1.421, 4.123, 23.056], [2.838, 9.386, 22.574], [9.273, 8.43, 17.954], [5.565, 9.378, 22.782], [8.161, 2.312, 20.514], [2.182, 7.704, 18.572], [2.79, 4.126, 24.53], [9.342, 2.371, 24.174], [0.305, 5.872, 22.774], [9.187, 0.694, 19.678], [8.044, 7.626, 24.547], [6.675, 4.126, 23.073], [10.486, 4.122, 24.591], [0.857, 10.24, 16.47], [2.837, 2.373, 22.573], [8.761, 0.816, 16.826], [2.79, 7.627, 24.524], [7.008, 0.648, 20.965], [8.191, 9.402, 20.356], [8.242, 6.124, 16.314], [9.339, 5.871, 24.173], [6.793, 9.183, 18.86], [8.044, 4.124, 24.547], [8.094, 9.383, 22.591], [8.601, 6.034, 20.515], [10.491, 0.622, 24.594], [9.769, 8.198, 15.376], [6.679, 0.626, 23.076], [7.429, 1.118, 14.759], [5.564, 2.375, 22.783], [6.674, 7.626, 23.074], [4.391, 2.806, 19.45], [6.22, 2.338, 13.663], [9.61, 8.366, 12.65], [5.518, 0.868, 17.827], [9.671, 5.519, 18.708], [9.708, 5.37, 13.919], [1.64, 4.093, 15.879], [7.956, 8.12, 16.419], [9.372, 7.802, 20.555], [5.658, 6.78, 13.274], [7.186, 5.831, 19.07], [7.001, 7.994, 13.981], [8.363, 8.977, 11.033], [0.805, 9.769, 18.933], [7.022, 5.44, 12.411], [1.967, 5.111, 18.34], [2.122, 2.188, 15.196], [4.541, 5.75, 19.583], [9.172, 0.425, 12.215], [7.281, 2.919, 18.743], [5.646, 7.208, 17.185], [10.13, 9.848, 13.963], [7.881, 2.799, 12.49]]}, "structure_after_r2SCAN": {"cell_angstrom": [10.5, 10.5, 30.0], "elements": "O O O Si O Si O Si O O O Si Si O Si O Si O O Si O O O Si Si O O O Si Si O Si O Si O Si O Si O Si O O Si O Si O O O O Si O O O O O O O O O O Si O Si O Si O O O O O Si O Hf Hf O Hf O O O O O O Hf O Hf Hf O Hf O Hf O O O O O Hf Hf Hf O O Hf O Hf O O O O Hf Hf O O O Hf O O O Hf O O Hf O O O Hf O O O O O O Hf O Hf O O O Hf O O Hf O O Hf O Po O Ra O Ra O Po O Po O O Po O O O Po O O O O Po O", "tags": "1110100110100011111010010000001110010101011001001011010100111100100011102221121221221211112211121112121211212121221211222122212121112122121212211111111111111111111111", "positions_angstrom": [[2.496, 5.832, 10.053], [3.551, 10.184, 12.261], [4.496, 0.427, 9.988], [3.048, 6.274, 8.636], [5.92, 6.114, 10.175], [3.704, 4.766, 6.171], [3.866, 1.414, 7.681], [4.571, 0.714, 11.556], [1.357, 9.369, 13.143], [5.513, 8.206, 5.556], [3.583, 4.913, 16.161], [8.765, 9.824, 6.489], [5.03, 0.634, 8.498], [2.208, 0.648, 5.732], [2.364, 9.121, 11.886], [6.015, 0.578, 12.282], [5.673, 7.432, 9.171], [5.645, 5.012, 14.61], [8.397, 1.513, 10.05], [8.962, 6.721, 6.68], [2.971, 7.592, 11.956], [8.94, 5.704, 7.96], [10.147, 10.12, 5.644], [2.349, 6.072, 11.632], [7.987, 1.631, 8.475], [7.657, 6.452, 5.709], [0.04, 3.918, 9.117], [5.44, 9.821, 7.607], [5.764, 9.775, 6.0], [8.961, 4.293, 8.756], [0.949, 5.836, 12.253], [5.18, 5.068, 16.201], [0.704, 1.252, 9.453], [3.611, 1.467, 6.081], [2.461, 5.691, 5.568], [2.047, 4.683, 16.549], [8.666, 0.412, 7.679], [8.936, 1.74, 11.576], [1.766, 6.825, 7.815], [0.759, 10.114, 9.314], [6.324, 6.992, 7.754], [8.041, 4.424, 10.083], [2.962, 3.312, 11.964], [6.371, 1.542, 8.548], [6.106, 6.777, 6.148], [8.0, 2.745, 15.523], [8.414, 3.063, 7.826], [5.112, 5.533, 5.745], [1.829, 9.517, 10.409], [1.471, 6.856, 6.206], [6.269, 8.68, 9.955], [9.902, 9.307, 9.628], [4.819, 0.511, 5.404], [2.046, 2.803, 13.21], [8.879, 8.308, 7.085], [3.422, 4.869, 12.203], [3.632, 4.993, 7.791], [3.628, 3.132, 5.758], [1.092, 5.856, 16.026], [10.24, 2.709, 11.438], [8.7, 1.254, 15.502], [8.443, 6.971, 10.384], [1.202, 9.896, 6.151], [1.726, 8.403, 5.671], [7.425, 5.783, 10.713], [1.096, 9.805, 7.755], [4.09, 7.516, 8.834], [7.354, 10.024, 5.672], [4.248, 2.306, 11.889], [2.153, 3.135, 10.582], [0.664, 2.754, 10.088], [10.402, 6.494, 5.938], [3.943, 8.538, 23.862], [9.2, 8.533, 23.874], [5.09, -0.215, 24.296], [2.313, 8.539, 19.975], [1.734, 3.338, 20.487], [0.164, 1.533, 22.478], [10.11, 1.324, 14.72], [5.416, 5.037, 22.477], [5.086, 3.288, 24.292], [3.968, 7.205, 20.072], [3.939, 5.034, 23.862], [7.946, 1.533, 22.291], [0.688, 7.647, 17.079], [1.281, -0.215, 22.76], [9.353, 3.084, 20.36], [0.325, 3.202, 18.946], [1.32, 1.392, 18.56], [5.589, 6.685, 19.084], [0.167, 8.535, 22.479], [7.941, 5.037, 22.291], [9.674, 2.303, 17.512], [1.402, 6.776, 20.711], [5.872, 3.789, 16.922], [1.276, 6.784, 22.756], [8.138, 3.801, 17.321], [2.687, 1.218, 20.094], [4.189, 1.511, 15.051], [2.65, -0.21, 24.235], [10.396, 0.096, 17.816], [10.343, 6.779, 24.29], [2.595, 5.479, 19.843], [5.086, 6.785, 24.293], [6.625, 3.108, 20.701], [3.569, -0.488, 19.363], [7.904, -0.215, 24.253], [5.597, 3.345, 19.02], [3.941, 1.534, 23.864], [1.437, -0.222, 20.742], [2.689, 5.031, 22.273], [6.813, 6.749, 20.664], [1.277, 3.283, 22.757], [2.695, 8.546, 22.274], [9.293, 7.72, 17.792], [5.421, 8.538, 22.483], [8.011, 1.504, 20.219], [2.197, 6.973, 18.305], [2.646, 3.286, 24.23], [9.198, 1.531, 23.874], [0.161, 5.032, 22.474], [9.115, -0.101, 19.424], [7.901, 6.786, 24.248], [6.531, 3.286, 22.773], [10.343, 3.282, 24.292], [0.793, 9.505, 16.176], [2.694, 1.533, 22.274], [8.692, 0.054, 16.603], [2.647, 6.787, 24.225], [6.886, -0.182, 20.634], [8.111, 8.602, 20.076], [8.184, 5.446, 16.093], [9.195, 5.031, 23.873], [6.746, 8.32, 18.572], [7.9, 3.284, 24.247], [7.95, 8.543, 22.292], [8.504, 5.26, 20.273], [10.347, -0.218, 24.294], [9.679, 7.581, 15.176], [6.536, -0.214, 22.777], [7.443, 0.546, 14.564], [5.42, 1.535, 22.484], [6.531, 6.786, 22.774], [4.228, 2.003, 19.045], [6.379, 2.018, 13.734], [9.258, 8.139, 12.546], [5.455, 0.018, 17.569], [9.597, 4.765, 18.481], [9.848, 4.778, 13.83], [1.58, 3.266, 15.843], [7.912, 7.435, 16.305], [9.281, 7.004, 20.346], [5.623, 6.473, 13.203], [7.095, 5.012, 18.807], [6.645, 7.747, 14.231], [8.349, 8.978, 10.886], [0.82, 9.022, 18.634], [7.219, 5.53, 12.337], [1.859, 4.39, 18.149], [2.2, 1.61, 14.846], [4.445, 4.927, 19.233], [9.288, 0.286, 12.148], [7.186, 2.13, 18.408], [5.551, 6.462, 16.945], [9.984, 9.394, 13.984], [7.941, 2.614, 12.532]]}, "run_times": ["melt and quench of 2 cells with the learned potential PET-MAD, 64 runs (166 atoms): 2,063 to 6,003 s each on 4 vCPUs (AMD EPYC, Intel Xeon).", "r²SCAN relaxation, 128 runs (166 atoms): 557 to 3,109 s each on 16 vCPUs (AMD EPYC, Intel Xeon).", "HSE06 single point, 4 runs (166 atoms): 847 to 1,569 s each on 16 vCPUs (AMD EPYC, Intel Xeon)."]}